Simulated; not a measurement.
{"formula": "KCuIrBr6", "space_group": "C2", "property": "relaxed structure and formation energy", "method": {"name": "r²SCAN+rVV10", "program": "dft"}, "notes": ["A learned potential took the relaxation's first steps, and DFT finished it. No distortion of lower symmetry was looked for, except any that an order of spins or orbitals brings, so the crystal may be unstable against one.", "The values with spin–orbit coupling rest on a further run, with no atom moved and the spins started along c. All the others leave it out.", "The hull is built from a list of measured and predicted phases of these elements, in the same method. Most of those were relaxed by a learned potential and then loosely by DFT, which in a few left the potential's cell as it was.", "In our tests the cohesive energies of 22 transition metals missed by 0.4 eV per atom on average, and a compound carries its elements' errors in proportion.", "A label such as Br1 counts that element's sites, in the structure's order.", "The formation energy is relative to bcc K, fcc Cu, fcc Ir and solid Br₂.", "Our list of phases has no other structure of this formula, so none was compared.", "r²SCAN binds monovalent Cu in halides too weakly against divalent Cu and the metal, by 0.3 to 0.5 eV for each Cu atom in our tests against measurement. So it makes the real CuCl, CuBr and CuI unstable, and halides with less Cu too stable.", "Its two gaps alone don't show whether spin–orbit coupling has inverted the bands.", "Without a U, the gap in r²SCAN+rVV10 of a compound with moments on an open d shell can be several times too narrow.", "r²SCAN+rVV10 can choose the wrong magnetic order, or give one to a crystal that really has none."], "caution": "Some of these results are doubtful; see the notes after them.", "values": {"formation_energy_eV_per_atom": -0.698, "energy_above_hull_meV_per_atom": 56, "cohesive_energy_eV_per_atom": 3.09, "band_gap_eV": 0.24, "gap_is_direct": true, "least_direct_gap_eV": 0.24, "density_g_per_cm3": 4.84, "volume_Å3_per_atom": 29.51, "magnetic_order": "ferromagnetic", "kind_of_order_is_decided_in_this_method": false, "net_moment_μB_per_formula_unit": 1.0, "formation_energy_with_spin_orbit_eV_per_atom": -0.698, "band_gap_with_spin_orbit_eV": 0.19, "dimensions_of_bonding": 3, "is_polar": true, "nearest_neighbours_Å": {"Cu–Br": 2.48, "Ir–Br": 2.48, "K–Br": 3.2}, "neighbours": {"K": "6 Br (2 at 3.20, 2 at 3.21 and 2 at 3.23 Å) [KBr₆ octahedron, angles 77 to 112°]", "Cu": "6 Br (2 at 2.48, 2 at 2.49 and 2 at 2.79 Å) [CuBr₆ octahedron, uneven bonds, angles 80 to 95°]", "Ir": "6 Br (4 at 2.48 and 2 at 2.50 Å) [IrBr₆ octahedron, angles 84 to 97°]", "Br1": "1 Cu at 2.48 Å, 1 Ir at 2.50 Å (Cu–Br–Ir 96°) and 1 K at 3.20 Å", "Br2": "1 Ir at 2.48 Å, 1 Cu at 2.79 Å (Ir–Br–Cu 93°) and 1 K at 3.21 Å", "Br3": "1 Ir at 2.48 Å, 1 Cu at 2.49 Å (Ir–Br–Cu 101°) and 1 K at 3.23 Å"}, "shortest_distances_of_other_pairs_Å": {"Cu–Ir": 3.69}, "lowest_mixture_of_other_formulas": [{"formula": "KCuBr3", "space_group": "P2_1/c", "share_of_atoms": 0.556, "formation_energy_eV_per_atom": -1.048, "structure_is_by_analogy": true}, {"formula": "IrBr3", "space_group": "C2/m", "share_of_atoms": 0.444, "formation_energy_eV_per_atom": -0.386, "structure_is_from": "the Materials Project"}], "energy_above_that_mixture_meV_per_atom": 56}, "structure": {"cell": {"a": 6.702, "b": 11.074, "c": 7.163, "beta": 92.13}, "sites": [["K", "2a", 0, 0, 0], ["Cu", "2b", 0, 0.3194, 0.5], ["Ir", "2b", 0, 0.653, 0.5], ["Br", "4c", 0.1338, 0.4849, 0.7015], ["Br", "4c", 0.1633, 0.8018, 0.7157], ["Br", "4c", 0.1923, 0.1637, 0.6802]], "relaxed_in": "r²SCAN+rVV10", "before_relaxation": {"source": "a calculated one from the Alexandria database", "space_group": "P312", "cell": {"a": 6.7, "c": 7.398}, "sites": [["K", "1a", 0, 0, 0], ["Cu", "1d", "1/3", "2/3", 0.5], ["Ir", "1f", "2/3", "1/3", 0.5], ["Br", "6l", 0.3722, 0.0135, 0.3079]]}}, "notes_on_the_results": {"notes": ["The crystal's relaxation began in space group P312 with 9 atoms in the primitive cell, and didn't keep that symmetry.", "Through its 6 Br, Cu shares edges with 3 Ir. Through its 6 Br, Ir shares edges with 3 Cu. That count leaves out K.", "The magnetic order is undecided, since the lowest states are too close to rank with confidence.", "The gap depends on the order: in r²SCAN+rVV10 and on the same k-points, another state, with opposed spins and no net moment, has a gap that is 0.08 eV wider.", "The band gap is direct, at the zone-boundary point k = (0, 1, 0.5). Both edges of the gap belong to the minority spin. Here k is in the reciprocal axes of the conventional cell."], "on_the_method": {"known_error": "On compounds with a large volume per atom in our tests, it missed measured formation enthalpies by 0.06 eV per atom and volumes by 1.7% on average. Its competing phases and elements may have used any of our builds. Put on one zero, their energies agreed within 0.13 meV per atom in nine of ten, but about one magnetic run in fifty ended in another state."}}, "run_times": {"relaxation_and_ground_state": ["The learned potential PET-MAD, first guess at the structure, which DFT may not use (9 atoms): 11 s on 4 vCPUs (AMD EPYC).", "r²SCAN+rVV10 single point, 12 runs (9 atoms): from 15 s (81 k-points, light settings) to 43 s (4×4×4 k-mesh, spin-polarised, light settings) on 4 vCPUs (Intel Xeon), summing to 5.8 min.", "r²SCAN+rVV10 single point, 14 runs (spin-polarised): from 5 s (18 atoms, 50 k-points, light settings) to 3.4 min (36 atoms, 128 k-points) on 16 vCPUs, summing to 10 min.", "r²SCAN+rVV10 relaxation, 7 runs (spin-polarised): from 13 s (9 atoms, 144 k-points, 2 steps) to 3.6 min (36 atoms, 128 k-points, 2 steps) on 16 vCPUs, summing to 7.5 min.", "r²SCAN+rVV10 single point with band energies, 3 runs (9 atoms, spin-polarised): from 18 s (48 k-points, bands at 16 k-points) to 57 s (144 k-points, bands at 148 k-points) on 16 vCPUs (Intel Xeon), summing to 98 s.", "r²SCAN+rVV10+SOC single point with band energies, 2 runs (9 atoms, 48 k-points): 11 s (bands at 16 k-points) and 39 s (with a search for the band edges over many further k-points) on 16 vCPUs.", "Together these used 5.8 vCPU-hours."]}}